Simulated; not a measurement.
{"formula": "Ir2S3", "space_group": "Pbcn", "property": "relaxed structure and ground state", "method": {"name": "MS2", "program": "VASP 6.6.1", "in_general": "The crystal is relaxed with density functional theory in VASP, a plane-wave PAW code, using MS2, a meta-GGA functional, with spin. DFT starts from a learned potential's guess (PET-MAD or PET-OMat) where that lies near the starting structure, and from the starting structure too where the guess goes far. A few collinear magnetic orders are tried wherever a moment survives, and the relaxation keeps the starting symmetry unless such an order lowers it. All this is at 0 K, for perfectly ordered crystals, without zero-point energy, spin–orbit coupling, a Hubbard U or long-range dispersion forces. VASP gives the energies, forces and stresses, and our own optimiser moves the atoms and the cell, with the stress corrected for the finite cutoff. In our tests, runs on one structure settled in states up to 0.17 eV per atom apart, and volumes were up to 8% too small."}, "structure": {"cell": {"a": 8.462, "b": 6.011, "c": 6.148}, "sites": [["Ir", "8d", 0.1078, 0.2495, 0.0303], ["S", "4c", 0, 0.5439, 0.25], ["S", "8d", 0.1496, 0.1093, 0.3905]], "relaxed_in": "MS2", "starting_structure": "a calculated one from the Materials Project", "before_relaxation": {"space_group": "Pbcn", "cell": {"a": 8.514, "b": 6.04, "c": 6.175}, "sites": [["Ir", "8d", 0.108, 0.2492, 0.0296], ["S", "4c", 0, 0.5447, 0.25], ["S", "8d", 0.1501, 0.1094, 0.3911]]}}, "values": {"volume_Å3_per_atom": 15.63, "density_g_per_cm3": 10.21, "formation_energy_eV_per_atom": -0.316, "band_gap_eV": 1.2, "least_direct_gap_eV": 1.27, "magnetic_order": "none"}, "notes_on_the_results": {"notes": ["Relaxed Ir₂S₃: space group Pbcn, 20 atoms in the primitive cell, 15.63 Å³ per atom, 10.21 g/cm³", "Neighbours: Ir has 6 S at 2.31 to 2.41 Å [IrS₆ octahedron, angles 78 to 109°]. S1 has 4 Ir (2 at 2.31 and 2 at 2.41 Å). S2 has 4 Ir at 2.35 to 2.40 Å. The shortest Ir–Ir distance is 3.26 Å.", "Formation energy: −0.316 eV per atom, from fcc Ir (space group Fm-3m) and orthorhombic S₈ (space group Fddd).", "Magnetism: no moments survive from a start with parallel spins.", "Band gap (MS2): 1.20 eV, indirect, from Γ to a point near k = (0, 0.27, 0). At their nearest, the two edges' k-points lie 0.28 Å⁻¹ apart. The least direct gap is 1.27 eV, at a point near k = (0, 0.07, 0). Here k is in the reciprocal axes of the conventional cell."]}, "run_times": {"this_calculation": ["VASP, MS2 single point (20 atoms, 3×3×3 k-mesh, spin-polarised, light settings): 6.8 min on 4 vCPUs (AMD EPYC).", "VASP, MS2 single point (20 atoms, 72 k-points): 1.7 min on 16 vCPUs (Intel Xeon).", "The learned potential PET-OMat, finite-difference Hessian to precondition DFT's relaxation (20 atoms): 9 s on 4 vCPUs (Intel Xeon).", "VASP, MS2 relaxation (20 atoms, 3×3×3 k-mesh, 4 steps): 3.6 min on 16 vCPUs (AMD EPYC).", "VASP, MS2 single point with band energies (20 atoms, 36 k-points, bands at 118 k-points): 8.2 min on 16 vCPUs (Intel Xeon).", "Together these used 4.1 vCPU-hours."]}}